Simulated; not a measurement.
{"formula": "ZnBr2", "space_group": "I4_1/acd", "property": "an error bar on a formation energy", "method": {"name": "BEEF-vdW's ensemble, starting from the crystal as relaxed in r²SCAN+rVV10", "program": "VASP 6.6.1", "settings": {"compare": "elements"}, "run_in": "BEEF-vdW", "as_run": ["Energies in BEEF-vdW, by VASP. Each spread is one standard deviation over its ensemble of functionals, with the structures and densities held.", "The crystal was relaxed again in BEEF-vdW, and its volume grew by 18.5%."], "by_quantity": ["formation energy: BEEF-vdW, with its ensemble's spread"], "in_general": "The crystal, its elements and competing phases are relaxed in BEEF-vdW, which has an ensemble of variants (Wellendorff et al., 2012). All variants are GGAs with the same dispersion, so their spread misses shared errors. Of our 124 nonmagnetic compounds, 65% had a measured enthalpy within one spread. BEEF-vdW's formation enthalpies averaged 0.18 eV per atom too shallow for insulators, 0.12 for carbides, nitrides and borides, and about right for intermetallics. VASP gives the energies, their parts, forces and stresses, and ASE makes the ensemble's members from the parts. Our own scripts step the structures to their minima, take differences between phases, and work out the members' spread and shares."}, "notes": ["Energies in BEEF-vdW, by VASP. Each spread is one standard deviation over its ensemble of functionals, with the structures and densities held.", "It wasn't set against any competing phase."], "caution": "Some of these results are doubtful; see the notes after them.", "values": {"formation_energy_in_BEEF-vdW_in_eV_per_atom": "-0.934 (relaxed again to an a axis 9% longer than its ground state's)", "spread_of_the_formation_energy_over_BEEF-vdW's_ensemble_in_eV_per_atom": "0.073 (relaxed again to an a axis 9% longer than its ground state's)"}, "structure": {"origin_choice": 2, "cell": {"a": 11.204, "c": 21.837}, "sites": [["Zn", "32g", 0.1159, 0.1244, 0.3128], ["Br", "16d", 0, 0.25, 0.0042], ["Br", "16e", 0.2429, 0, 0.25], ["Br", "32g", 0.0082, -0.0015, 0.8755]], "relaxed_in": "r²SCAN+rVV10", "starting_structure": "a measured one from the Crystallography Open Database"}, "notes_on_the_results": {"notes": ["The crystal was relaxed again in BEEF-vdW, and its volume grew by 18.5%.", "Formation energy: −0.934 eV per atom, with a spread of 0.073, from hcp Zn (space group P6_3/mmc) and solid Br₂ (space group Cmce).", "In BEEF-vdW the crystal relaxed again to an a axis 9% longer than its ground state's. So a difference from a value for the ground state's structure may be partly the structure's."], "on_the_method": {"uncertainty_of_the_calculation": {"formation energy": "0.07 eV per atom"}}}, "run_times": {"this_calculation": ["VASP, BEEF-vdW single point, 2 runs (48 atoms): 3.1 min (9 k-points, light settings) and 8.6 min (16 k-points) on 32 vCPUs.", "The learned potential PET-OMat, finite-difference Hessian to precondition DFT's relaxation, 2 runs (48 atoms): 9 to 10 s each on 4 vCPUs (AMD EPYC).", "VASP, BEEF-vdW relaxation, 2 runs (48 atoms, 9 k-points): 15 min (3 steps) and 35 min (10 steps) on 32 vCPUs.", "VASP, BEEF-vdW single point with its error ensemble (48 atoms, 16 k-points): 9.1 min on 32 vCPUs (AMD EPYC).", "VASP, BEEF-vdW single point with its error ensemble, 2 runs: 29 s (2 atoms, 4,400 k-points) and 30 s (4 atoms, 144 k-points) on 16 vCPUs.", "Together these used 38 vCPU-hours."]}}